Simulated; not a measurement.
{"film": "amorphous SiO₂ of low density", "guest": "Co", "charge": "0", "method": "Plane-wave PAW DFT in our DFT code, at Γ, in fixed periodic cells with one added atom of the guest. Many starts were proposed by a learned potential, and r²SCAN found every structure here, with a cutoff of 330 eV, coarse grids and a held total spin. Energies are single points at those structures, with a free spin and the program's search for lower electronic states, in r²SCAN, r²SCAN+rVV10 and PBEsol at 570 eV, and in HSE06 and DD-PBE0 at 510 eV. (The cutoffs are smooth, and the program's warnings quote their upper ends, 10% higher.) Another method may prefer another site, spin or path than r²SCAN's. DD-PBE0 is PBE0 with 1/ε∞ of exact exchange, here 0.51. A full shell with a wide gap was tested for a magnetic state only in r²SCAN. There is no spin–orbit coupling, and no thermal or zero-point term. A cell's highest filled and lowest empty Kohn–Sham levels are given where they lie at the guest, shifted for its images, which can put them outside the gap.", "cells": "The film is modelled by 5 periodic cells, with no surface, which were chosen from 12 for a low energy and a wide gap. Each was built from chosen groups, with no dangling bond, by Wooten, Winer and Weaire's bond switching on our own rough springs, at a chosen 1.8 g/cm³, so its chemistry is assumed, and a deposited film has more defects. The learned potential PET-MAD-S 1.6 then relaxed each, with or without a brief anneal, and kept whichever of 60 or more local disturbances lowered it, and r²SCAN+rVV10 relaxed it to zero stress. This record uses 2 of them.", "check_against_measurements": "This film and charge haven't been checked. In the method's main check, which it missed, singly charged ions' barriers in SiO₂ and As₂Se₃ were about a quarter too low. Six looser comparisons were from 56% too low to 31% too high, and four disputed or doubtful measurements were missed by factors of 2 to 9.", "known_errors": "Cells' barriers scatter by a median 21% of their mean. A missed chain leaves a barrier too high, and a missed site too low. Searched twice as hard from another seed, 11 barriers under 2.8 eV moved by a mean of 7% (37% at worst). Higher ones are usually too high: 11 moved by a mean of 12% (39% at worst), mostly downwards. The RPA, at r²SCAN's structures, differed from 113 full shells' barriers by a mean of 4%, and VASP's r²SCAN from 14 barriers by 1%. In cells four times as large, 9 barriers at charge +1 moved by a mean of 1.4%, and 3 other saddles weren't found again. Real films have rarer and deeper traps, and other defects, than a few small cells do.", "film_alone": {"atoms_in_a_cell": {"Si": 36, "O": 72}, "density_g_per_cm3": 1.97, "r²SCAN_permittivity_at_Γ_as_a_median_of_three_cells": {"static": 3.31, "optical": 1.98}, "gap_at_Γ_eV": {"r²SCAN": 6.48, "r²SCAN+rVV10": 6.36, "PBEsol": 5.73, "HSE06": 7.53, "DD-PBE0": 10.99}}, "definitions": "A cell's barrier is the highest top on the lowest chain of hops found that takes the guest from its lowest site to a site at least 10 Å away, and counts from the lowest site. The search, in r²SCAN, pulled the guest from the low sites in many directions, ran elastic bands between some of them, converged the saddles that mattered, and relaxed to both sides of each. The other methods were run only at the first site and r²SCAN's one or two highest tops, so they can miss their own highest. It's that atom's own barrier, with no field and no other defect. The charge is the whole cell's, and the barrier has no correction for its images. The film's strain energy is that of its atoms as they stand, with the guest taken away, over the untouched film. Its lasting change compares the last site with the first, each emptied and relaxed. Two of the film's atoms count as bonded up to 0.33 Å over their covalent radii's sum, unless both are Si, Ge, B or P and they share two or more N, O or C neighbours. A bond is listed as broken or made only if their distance also changes by over 0.5 Å, and a metal's contacts with metals, Si or Ge aren't listed.", "this_charge's_mean_energy_over_the_stablest_at_mid-gap_eV": {"r²SCAN": 0.76, "HSE06": 1.41}, "mean_barrier_eV": {"r²SCAN": 1.2, "r²SCAN+rVV10": 1.17, "PBEsol": 1.72, "HSE06": 1.03, "DD-PBE0": 0.73}, "methods_spread_percent_of_r²SCAN's": 82, "methods_agree_on_the_cells'_order": false, "rates": {"about": "log₁₀ of the rate a second of such a move, from each method's mean barrier, with an assumed prefactor of 10¹³ a second, no field, and the film and the charge unchanged. An error of 0.2 eV is 1.5 powers of ten at 400 °C.", "100 °C": {"r²SCAN": -3.2, "r²SCAN+rVV10": -2.8, "PBEsol": -10.2, "HSE06": -0.9, "DD-PBE0": 3.1, "r²SCAN's_slowest_and_fastest_cells": [-5.0, -1.4]}, "400 °C": {"r²SCAN": 4.0, "r²SCAN+rVV10": 4.2, "PBEsol": 0.1, "HSE06": 5.3, "DD-PBE0": 7.5, "r²SCAN's_slowest_and_fastest_cells": [3.0, 5.0]}}, "by_cell": {"cell 1": {"search": "151 pulls and 6 bands met 74 sites and 30 converged saddles, in 4,834 force calls, of which the last 3,796 gained little or nothing.", "barrier_eV": {"r²SCAN": 1.07, "r²SCAN+rVV10": 1.05, "PBEsol": 1.88, "HSE06": 0.89, "DD-PBE0": 0.49}, "r²SCAN": {"lowest_site": {"film's_bonds_changed": {"broken": {"Si–O": 1}}, "neighbours_Å": "O 1.75, O 1.96, Si 2.17", "guest's_Bader_charge_e": 0.38, "cell's_moment_μB": 1.0, "guest's_Hirshfeld_moment_μB": 1.1, "highest_filled_level": {"over_the_film's_valence_edge_eV": 3.23, "share_on_the_guest": 0.88}, "lowest_empty_level": {"over_the_film's_valence_edge_eV": 5.32, "share_on_the_guest": 0.48}, "film's_strain_energy_eV": 4.87, "atoms_within_3.6_Å_of_the_guest_xyz": "O -0.47 -1.00 -1.36; O -0.05 1.10 1.62; Si 0.87 1.65 -1.11; Si -1.48 0.59 2.31; O 1.47 2.61 0.09; O -2.66 0.76 1.22; Si 0.67 2.63 1.47; O -0.29 2.60 -1.77; Si -0.58 -2.50 -1.86; O -1.34 -0.95 2.78; O 2.08 1.36 -2.14"}, "highest_top": {"distance_from_the_lowest_site_Å": 9.0, "film's_bonds_changed_since_then": {"made": {"Si–O": 1}}, "neighbours_Å": "O 2.42, O 2.46", "guest's_Bader_charge_e": 0.1, "cell's_moment_μB": 3.0, "guest's_Hirshfeld_moment_μB": 2.78, "highest_filled_level": {"over_the_film's_valence_edge_eV": 4.9, "share_on_the_guest": 0.94}, "lowest_empty_level": {"over_the_film's_valence_edge_eV": 5.98, "share_on_the_guest": 0.52}, "film's_strain_energy_eV": 0.04, "atoms_within_3.6_Å_of_the_guest_xyz": "O -0.65 2.00 1.20; O 1.76 1.71 0.07; Si 0.81 2.70 0.93; Si -1.07 1.61 2.73; O 3.22 -0.06 1.29; O 2.64 -1.49 -1.68; O 0.25 0.90 3.39; Si 3.30 1.20 0.27"}, "hops": [{"top_eV": 1.03, "neighbours_at_the_top_Å": "O 2.08, Si 2.46, O 2.51", "next_site_eV": 0.89, "neighbours_there_Å": "O 2.27, O 2.31", "guest_moves_Å": 4.6, "film's_largest_move_Å": 1.0, "lesser_sites_passed": 3}, {"top_eV": 1.07, "neighbours_at_the_top_Å": "O 2.42, O 2.46", "next_site_eV": 0.94, "neighbours_there_Å": "O 2.19", "guest_moves_Å": 7.6, "film's_largest_move_Å": 0.1, "lesser_sites_passed": 4}], "film's_bonds_changed_at_the_end": {"made": {"Si–O": 1}}, "lasting_change_in_the_film_eV": 0.0}}, "cell 2": {"search": "254 pulls and 9 bands met 101 sites and 42 converged saddles, in 8,623 force calls, of which the last 3,694 gained little or nothing.", "barrier_eV": {"r²SCAN": 1.33, "r²SCAN+rVV10": 1.3, "PBEsol": 1.56, "HSE06": 1.17, "DD-PBE0": 0.96}, "r²SCAN": {"lowest_site": {"film's_bonds_changed": {"broken": {"Si–O": 1}}, "neighbours_Å": "O 1.76, O 1.96, Si 2.17", "guest's_Bader_charge_e": 0.37, "cell's_moment_μB": 1.0, "guest's_Hirshfeld_moment_μB": 1.09, "highest_filled_level": {"over_the_film's_valence_edge_eV": 3.07, "share_on_the_guest": 0.87}, "lowest_empty_level": {"over_the_film's_valence_edge_eV": 5.26, "share_on_the_guest": 0.49}, "film's_strain_energy_eV": 4.86, "atoms_within_3.6_Å_of_the_guest_xyz": "O -0.58 0.48 -1.59; O 0.46 -1.31 1.38; Si 2.12 0.45 -0.04; Si 1.73 -2.14 0.66; Si 0.07 -0.26 -2.85; O 2.78 -1.07 0.06; Si -0.65 -1.55 2.58; O -2.08 -1.38 1.86; O 2.62 1.10 1.37; O 0.28 -1.88 -2.60; O 2.76 1.35 -1.23; O 1.17 -3.12 -0.48; O 0.69 2.85 1.69"}, "highest_top": {"distance_from_the_lowest_site_Å": 1.9, "film's_bonds_changed_since_then": {"made": {"Si–O": 1}}, "neighbours_Å": "O 2.01, O 2.36", "guest's_Bader_charge_e": 0.31, "cell's_moment_μB": 1.0, "guest's_Hirshfeld_moment_μB": 1.42, "highest_filled_level": {"over_the_film's_valence_edge_eV": 4.85, "share_on_the_guest": 0.6}, "film's_strain_energy_eV": 0.48, "atoms_within_3.6_Å_of_the_guest_xyz": "O 1.15 -1.26 -1.06; O -1.58 1.54 0.83; Si 2.61 -0.97 -0.23; Si -2.28 1.55 -0.66; O 1.38 1.51 2.00; O -2.81 0.03 -0.81; O -1.17 2.11 -1.67; Si 0.32 2.73 -1.46; O 2.85 -0.46 1.28; O 0.77 3.18 0.07; O 1.32 1.82 -2.38; Si 1.19 -1.91 -2.60; Si 0.86 3.01 1.68"}, "hops": [{"top_eV": 0.28, "neighbours_at_the_top_Å": "O 1.78, Si 2.16, O 2.33", "next_site_eV": -0.01, "neighbours_there_Å": "O 1.79, O 2.05, Si 2.15", "guest_moves_Å": 1.4, "film's_largest_move_Å": 0.4}, {"top_eV": 1.33, "neighbours_at_the_top_Å": "O 2.01, O 2.36", "next_site_eV": 0.93, "neighbours_there_Å": "O 1.99, O 2.10, O 2.12, Si 2.28", "guest_moves_Å": 1.9, "film's_largest_move_Å": 1.3, "lesser_sites_passed": 1}, {"top_eV": 1.07, "neighbours_at_the_top_Å": "O 1.92, O 2.06, O 2.25", "next_site_eV": 0.58, "neighbours_there_Å": "O 1.78, Si 2.20, O 2.26, O 2.42", "guest_moves_Å": 0.6, "film's_largest_move_Å": 1.1}, {"top_eV": 1.14, "neighbours_at_the_top_Å": "O 2.15, O 2.31, Si 2.36", "next_site_eV": 0.75, "neighbours_there_Å": "O 1.91, O 2.10, Si 2.25", "guest_moves_Å": 1.6, "film's_largest_move_Å": 0.8}, {"top_eV": 1.29, "neighbours_at_the_top_Å": "O 1.90, O 2.16, Si 2.25, O 2.47", "next_site_eV": 0.65, "neighbours_there_Å": "O 1.84, O 2.04, Si 2.28", "guest_moves_Å": 2.0, "film's_largest_move_Å": 0.7, "lesser_sites_passed": 1}, {"top_eV": 1.02, "neighbours_at_the_top_Å": "O 2.33, O 2.50", "next_site_eV": 1.1, "neighbours_there_Å": "O 1.91, Si 2.25, O 2.29, O 2.40", "guest_moves_Å": 5.4, "film's_largest_move_Å": 0.8, "lesser_sites_passed": 1}], "film's_bonds_changed_at_the_end": {"made": {"Si–O": 1}}, "lasting_change_in_the_film_eV": 0.0}}}, "doubts": ["Some of these results are doubtful; see the notes after them."], "notes_on_the_results": {"doubts": ["At the highest top in cell 1, the state in r²SCAN, r²SCAN+rVV10, PBEsol, HSE06 and DD-PBE0 has a moment of about 3 μB, but the structure was found with 1.", "At the highest top in cell 1, the program questions the state or energy in DD-PBE0 (changed_orbitals).", "In cell 1 the single points put the barrier far from the search's own, so an electronic state probably differs.", "At the highest top in cell 2, the program questions the state or energy in PBEsol (changed_orbitals)."]}, "run_times": ["further relaxations at one charge, in r²SCAN at the searches' cutoff, in our DFT code, 2 runs (109 atoms): 283 to 295 s each on one H100.", "a stretch of the search for hops, in r²SCAN at the searches' cutoff, in our DFT code, 2 runs (109 atoms): 2,433 to 3,966 s each on one H100.", "single points in r²SCAN, with the search for lower states, in our DFT code, 5 runs (108 to 109 atoms): 263 to 1,614 s each on 8 vCPUs (AMD EPYC 9755).", "single points in r²SCAN, then r²SCAN+rVV10, then PBEsol, with the search for lower states, in our DFT code, 6 runs (109 atoms): 254 to 580 s each on 8 vCPUs (AMD EPYC 9755).", "single points in HSE06, then DD-PBE0, with the search for lower states, in our DFT code (109 atoms): 2,097 s on 16 vCPUs (Intel Xeon 6975P-C).", "single points in HSE06, then DD-PBE0, with the search for lower states, in our DFT code, 5 runs (109 atoms): 42 to 114 s each on one H100.", "relaxations of the film with the guest taken out, in r²SCAN at the searches' cutoff, in our DFT code, 2 runs (108 atoms): 134 to 343 s each on 4 vCPUs (AMD EPYC 9755)."]}